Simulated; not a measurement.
{"formula": "C14H18I2N2P2", "space_group": "P2_1", "property": "electric field gradients and quadrupole couplings", "method": {"name": "r²SCAN+rVV10", "program": "dft", "known_error": "In our tests on 74 crystals, 83 quadrupole couplings of various elements lay typically 10% from the measured ones, and within 25% four times in five, though small ones can be far off."}, "notes": ["The gradients are for atoms at rest. Vzz is the tensor's principal value of largest size. A coupling is the size of eQVzz/h, for the isotope's tabulated quadrupole moment Q (Stone, IAEA, INDC(NDS)-0833, 2021). A site's number counts its element's sites in the structure's order.", "Spin–orbit coupling is left out, which can move the gradients at and beside I. In our tests it moved some heavy elements' by next to nothing, and Bi's in Bi₂Se₃ by over half.", "Our tests had no ²H, and no ¹⁴N in a molecule. Where water or a CH₃, NH₃ or NH₄ group turns, a measured coupling is an average, and can be far smaller.", "The remaining notes are on the crystal's structure and ground state.", "In a crystal of molecules, the gap in r²SCAN+rVV10 was typically 35 to 45% narrower than by G₀W₀ in our tests.", "With spin–orbit coupling a gap in r²SCAN+rVV10 is usually too narrow, so it needn't be nearer the real one than the gap without."], "caution": "Some of these results are doubtful; see the notes after them.", "structure": {"cell": {"a": 7.321, "b": 8.836, "c": 13.45, "beta": 100.32}, "sites": [["C", "2a", 0.0116, 0, 0.1881], ["C", "2a", 0.022, 0.1479, 0.157], ["C", "2a", 0.0243, 0.4837, 0.535], ["C", "2a", 0.089, 0.6949, 0.9341], ["C", "2a", 0.11, 0.395, 0.8692], ["C", "2a", 0.1247, 0.2445, 0.8332], ["C", "2a", 0.2292, 0.1461, 0.4372], ["C", "2a", 0.2035, 0.594, 0.9932], ["C", "2a", 0.2184, 0.4418, 0.9627], ["C", "2a", 0.2402, 0.1427, 0.8921], ["C", "2a", 0.3355, 0.3345, 0.0204], ["C", "2a", 0.3431, 0.1885, 0.9859], ["C", "2a", 0.4251, 0.9188, 0.1989], ["C", "2a", 0.5022, 0.8972, 0.3824], ["H", "2a", 0.0361, 0.9703, 0.5449], ["H", "2a", 0.0808, 0.8114, 0.9581], ["H", "2a", 0.1028, 0.3825, 0.5611], ["H", "2a", 0.1155, 0.2278, 0.2015], ["H", "2a", 0.1343, 0.2426, 0.4252], ["H", "2a", 0.1179, 0.5815, 0.5449], ["H", "2a", 0.2556, 0.0287, 0.8645], ["H", "2a", 0.2912, 0.1377, 0.5172], ["H", "2a", 0.2852, 0.6298, 0.0646], ["H", "2a", 0.3385, 0.1633, 0.3932], ["H", "2a", 0.3119, 0.9365, 0.1355], ["H", "2a", 0.4182, 0.3674, 0.0926], ["H", "2a", 0.4334, 0.1075, 0.0308], ["H", "2a", 0.4428, 0.8772, 0.45], ["H", "2a", 0.4062, 0.4957, 0.6054], ["H", "2a", 0.4182, 0.2976, 0.6324], ["H", "2a", 0.4887, 0.8084, 0.1908], ["H", "2a", 0.4713, 0.5079, 0.8016], ["P", "2a", 0.0179, 0.2044, 0.7028], ["P", "2a", 0.1375, 0.9214, 0.3023], ["N", "2a", 0.1259, 0.0064, 0.4086], ["N", "2a", 0.3577, 0.9262, 0.2944], ["I", "2a", 0.2641, 0.5364, 0.2948], ["I", "2a", 0.3535, 0.8275, 0.6937]], "relaxed_in": "r²SCAN+rVV10", "starting_structure": "a measured one from the Crystallography Open Database"}, "values": {"sites": {"C1": {"Vzz_1e21_V_per_m2": 1.62, "asymmetry": 0.81}, "C2": {"Vzz_1e21_V_per_m2": 3.43, "asymmetry": 0.09}, "C3": {"Vzz_1e21_V_per_m2": 3.49, "asymmetry": 0.1}, "C4": {"Vzz_1e21_V_per_m2": 2.95, "asymmetry": 0.17}, "C5": {"Vzz_1e21_V_per_m2": 2.79, "asymmetry": 0.05}, "C6": {"Vzz_1e21_V_per_m2": 1.99, "asymmetry": 0.92}, "C7": {"Vzz_1e21_V_per_m2": 3.53, "asymmetry": 0.14}, "C8": {"Vzz_1e21_V_per_m2": 3.29, "asymmetry": 0.22}, "C9": {"Vzz_1e21_V_per_m2": 2.77, "asymmetry": 0.17}, "C10": {"Vzz_1e21_V_per_m2": 3.16, "asymmetry": 0.12}, "C11": {"Vzz_1e21_V_per_m2": 3.16, "asymmetry": 0.22}, "C12": {"Vzz_1e21_V_per_m2": 3.06, "asymmetry": 0.16}, "C13": {"Vzz_1e21_V_per_m2": 3.39, "asymmetry": 0.03}, "C14": {"Vzz_1e21_V_per_m2": 3.48, "asymmetry": 0.09}, "H1": {"Vzz_1e21_V_per_m2": 2.64, "asymmetry": 0.07, "isotope": "2H", "quadrupole_coupling_size_MHz": 0.182, "highest_NQR_line_MHz": 0.14}, "H2": {"Vzz_1e21_V_per_m2": 2.88, "asymmetry": 0.06, "isotope": "2H", "quadrupole_coupling_size_MHz": 0.199, "highest_NQR_line_MHz": 0.152}, "H3": {"Vzz_1e21_V_per_m2": 2.78, "asymmetry": 0.09, "isotope": "2H", "quadrupole_coupling_size_MHz": 0.192, "highest_NQR_line_MHz": 0.148}, "H4": {"Vzz_1e21_V_per_m2": 2.8, "asymmetry": 0.07, "isotope": "2H", "quadrupole_coupling_size_MHz": 0.193, "highest_NQR_line_MHz": 0.148}, "H5": {"Vzz_1e21_V_per_m2": 2.69, "asymmetry": 0.07, "isotope": "2H", "quadrupole_coupling_size_MHz": 0.186, "highest_NQR_line_MHz": 0.143}, "H6": {"Vzz_1e21_V_per_m2": 2.62, "asymmetry": 0.07, "isotope": "2H", "quadrupole_coupling_size_MHz": 0.181, "highest_NQR_line_MHz": 0.139}, "H7": {"Vzz_1e21_V_per_m2": 2.74, "asymmetry": 0.07, "isotope": "2H", "quadrupole_coupling_size_MHz": 0.189, "highest_NQR_line_MHz": 0.145}, "H8": {"Vzz_1e21_V_per_m2": 2.7, "asymmetry": 0.08, "isotope": "2H", "quadrupole_coupling_size_MHz": 0.187, "highest_NQR_line_MHz": 0.144}, "H9": {"Vzz_1e21_V_per_m2": 2.84, "asymmetry": 0.06, "isotope": "2H", "quadrupole_coupling_size_MHz": 0.196, "highest_NQR_line_MHz": 0.15}, "H10": {"Vzz_1e21_V_per_m2": 2.68, "asymmetry": 0.07, "isotope": "2H", "quadrupole_coupling_size_MHz": 0.185, "highest_NQR_line_MHz": 0.142}, "H11": {"Vzz_1e21_V_per_m2": 2.78, "asymmetry": 0.08, "isotope": "2H", "quadrupole_coupling_size_MHz": 0.192, "highest_NQR_line_MHz": 0.148}, "H12": {"Vzz_1e21_V_per_m2": 2.74, "asymmetry": 0.06, "isotope": "2H", "quadrupole_coupling_size_MHz": 0.189, "highest_NQR_line_MHz": 0.145}, "H13": {"Vzz_1e21_V_per_m2": 2.9, "asymmetry": 0.05, "isotope": "2H", "quadrupole_coupling_size_MHz": 0.2, "highest_NQR_line_MHz": 0.153}, "H14": {"Vzz_1e21_V_per_m2": 2.68, "asymmetry": 0.08, "isotope": "2H", "quadrupole_coupling_size_MHz": 0.185, "highest_NQR_line_MHz": 0.143}, "H15": {"Vzz_1e21_V_per_m2": 2.67, "asymmetry": 0.07, "isotope": "2H", "quadrupole_coupling_size_MHz": 0.184, "highest_NQR_line_MHz": 0.141}, "H16": {"Vzz_1e21_V_per_m2": 2.69, "asymmetry": 0.08, "isotope": "2H", "quadrupole_coupling_size_MHz": 0.186, "highest_NQR_line_MHz": 0.143}, "H17": {"Vzz_1e21_V_per_m2": 2.67, "asymmetry": 0.07, "isotope": "2H", "quadrupole_coupling_size_MHz": 0.185, "highest_NQR_line_MHz": 0.142}, "H18": {"Vzz_1e21_V_per_m2": 2.63, "asymmetry": 0.07, "isotope": "2H", "quadrupole_coupling_size_MHz": 0.182, "highest_NQR_line_MHz": 0.14}, "P1": {"Vzz_1e21_V_per_m2": -10.0, "asymmetry": 0.18}, "P2": {"Vzz_1e21_V_per_m2": 2.45, "asymmetry": 0.4}, "N1": {"Vzz_1e21_V_per_m2": -10.3, "asymmetry": 0.02, "isotope": "14N", "quadrupole_coupling_size_MHz": 5.1, "highest_NQR_line_MHz": 3.86}, "N2": {"Vzz_1e21_V_per_m2": -10.3, "asymmetry": 0.03, "isotope": "14N", "quadrupole_coupling_size_MHz": 5.09, "highest_NQR_line_MHz": 3.85}, "I1": {"Vzz_1e21_V_per_m2": 109, "asymmetry": 0.07, "Vzz_axis": "towards a neighbouring P", "isotope": "127I", "quadrupole_coupling_size_MHz": 1820, "highest_NQR_line_MHz": 546}, "I2": {"Vzz_1e21_V_per_m2": 24.0, "asymmetry": 0.08, "Vzz_axis": "towards a neighbouring I", "isotope": "127I", "quadrupole_coupling_size_MHz": 399, "highest_NQR_line_MHz": 120}}}, "ground_state": {"method": "r²SCAN+rVV10", "program": "dft", "energy_above_hull_meV_per_atom": 170, "magnetic_order": "none"}, "notes_on_the_results": {"notes": ["By Löwdin's projections, I1's p orbital along the axis of Vzz holds 1.18 electrons, and the two across it 1.94 each on average; I2's p orbital along the axis of Vzz holds 1.75 electrons, and the two across it 1.93 each on average. These counts move charge from anions to cations, so they compare only between sites with like neighbours, and to about 0.03 electron. In our tests such counts followed large changes of a gradient, but not always those of about 10%.", "Where the asymmetry is near 1, Vzz's sign and axis say little.", "The remaining notes are on the crystal's structure and ground state.", "Its volume ends 7% smaller than in the measured structure from which it began. The calculation leaves out thermal and zero-point expansion."]}, "run_times": {"this_property": ["r²SCAN+rVV10 single point with electric field gradients (76 atoms, 48 k-points): 56 s on 16 vCPUs (Intel Xeon).", "r²SCAN+rVV10 single point (76 atoms, 48 k-points): 95 s on 16 vCPUs (Intel Xeon).", "Together these used 40 vCPU-minutes."]}}